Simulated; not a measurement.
{"formula": "Be(NO3)2·4H2O", "space_group": "I-42d", "property": "spin–orbit splittings at the band edges", "method": {"name": "r²SCAN with spin–orbit coupling", "program": "dft", "known_error": "In our tests on 11 semiconductors with no atom heavier than tellurium, r²SCAN's split-off energies were typically 5% under the measured ones (in Carrier and Wei, arXiv:cond-mat/0403409), while its gaps are usually too narrow, and its spin splittings have had only one test against measurement (Sakano et al., arXiv:1205.3005)."}, "notes": ["The bands, and so the gap, were made self-consistent with spin–orbit coupling, with no atom moved.", "Coordinates of k are in the reciprocal axes of the conventional cell.", "The remaining notes are on the crystal's structure and ground state.", "In a crystal of molecules, the gap in r²SCAN+rVV10 was typically 35 to 45% narrower than by G₀W₀ in our tests."], "values": {"r²SCAN_gap_without_the_coupling_eV": 4.17, "r²SCAN_gap_with_the_coupling_eV": 4.17, "valence_top_at": "Γ", "conduction_bottom_at": "near k = (0, 0, 0.56)", "valence_spin_splitting_meV": 0, "valence_spin_splitting_coefficient_α_eV_Å": "under 0.05", "conduction_spin_splitting_meV": 0}, "structure": {"cell": {"a": 11.509, "c": 6.046}, "sites": [["N", "8d", 0.3064, 0.25, 0.125], ["H", "16e", 0.0166, 0.1401, 0.7343], ["H", "16e", 0.1126, 0.6449, 0.4059], ["Be", "4a", 0, 0, 0], ["O", "8d", 0.196, 0.25, 0.125], ["O", "16e", 0.0336, 0.6124, 0.3953], ["O", "16e", 0.1413, 0.1578, 0.5848]], "relaxed_in": "r²SCAN+rVV10", "starting_structure": "a measured one from the Crystallography Open Database"}, "ground_state": {"method": "r²SCAN+rVV10", "program": "dft", "energy_above_hull_meV_per_atom": 0, "magnetic_order": "none"}, "notes_on_the_results": {"notes": ["Without the coupling, neither edge is a threefold level that lies clear of the other bands, so no split-off energy is given.", "Spins at the valence edge: the band's two branches lie within 1 meV of each other. Near Γ they have no splitting that is linear in k, or one with a coefficient under 0.05 eV Å.", "Spins at the conduction edge: the band's two branches lie within 1 meV of each other. The edge is a valley away from the k-points at which time reversal makes them meet, so it has no linear coefficient.", "The remaining notes are on the crystal's structure and ground state.", "Its volume ends 5% smaller than in the measured structure from which it began. The calculation leaves out thermal and zero-point expansion."]}, "run_times": {"this_property": ["r²SCAN single point (42 atoms, 24 k-points): 18 s on 4 vCPUs (Intel Xeon).", "r²SCAN single point (42 atoms, 96 k-points): 22 s on 16 vCPUs (Intel Xeon).", "r²SCAN single point with band energies, 3 runs (42 atoms, 24 k-points): from 9 s (bands at 15 k-points) to 18 s (bands at 34 k-points) on 16 vCPUs (Intel Xeon), summing to 37 s.", "r²SCAN+SOC single point with band energies (42 atoms, 24 k-points, with a search for the band edges over many further k-points): 2.0 min on 16 vCPUs (Intel Xeon).", "Together these used 50 vCPU-minutes."]}}